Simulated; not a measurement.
{"formula": "C28H20Br2HgN8O2", "space_group": "P-1", "property": "effective masses", "method": {"name": "r²SCAN+rVV10 without spin–orbit coupling or phonons, as the bare bands' conductivity masses, averaged over each edge's carriers at 300 K", "program": "The DFT code and BoltzTraP2 26.3.1"}, "notes": ["A carrier's mass is the harmonic mean over directions.", "The distance to the next band is the least at one k-point, among the states within 0.1 eV of the edge.", "A density-of-states mass gives the effective density of states at 300 K, and can lie under the conductivity mass where a band isn't parabolic.", "Values are capped at 50 mₑ. A heavier mass is only rough, and the interpolation's noise can make it far too light.", "Coordinates of k are in the reciprocal axes of the conventional cell.", "The remaining notes are on the crystal's structure and ground state.", "The gap in r²SCAN+rVV10 is typically 20 to 30% too narrow, by our tests."], "caution": "Some of these results are doubtful; see the notes after them.", "values": {"electron_mass_mₑ": 6.2, "electron_masses_by_direction_mₑ": {"along a": 2.2, "at 2° from c": 31, "normal to the ac plane": "over 50"}, "electron_density_of_states_mass_mₑ": 5.4, "effective_density_of_conduction_states_at_300_K_per_cm3": 3.1e+20, "conduction_bottom_at": "zone-boundary point k = (0, 0, 0.5)", "distance_to_the_next_conduction_band_eV": 0.05, "hole_mass_mₑ": 3.3, "hole_masses_by_direction_mₑ": {"along a": 1.1, "at 6° from [011]": "over 50", "at 3° from [01−1]": "over 50"}, "hole_density_of_states_mass_mₑ": 4.8, "effective_density_of_valence_states_at_300_K_per_cm3": 2.6e+20, "valence_top_at": "zone-boundary point k = (0, 0.5, −0.5)", "distance_to_the_next_valence_band_eV": 0.02}, "structure": {"cell": {"a": 3.8, "b": 12.009, "c": 14.173, "alpha": 99.27, "beta": 90.89, "gamma": 90.61}, "sites": [["Hg", "1a", 0, 0, 0], ["C", "2i", -0.0024, 0.8959, 0.6616], ["C", "2i", 0.0158, 0.5637, 0.8015], ["C", "2i", 0.0369, 0.4776, 0.7216], ["C", "2i", 0.0421, 0.3037, 0.5709], ["C", "2i", 0.0741, 0.0953, 0.2415], ["C", "2i", 0.1016, 0.6321, 0.2733], ["C", "2i", 0.1281, 0.2075, 0.4042], ["C", "2i", 0.1332, 0.458, 0.1156], ["C", "2i", 0.1922, 0.4943, 0.6354], ["C", "2i", 0.1998, 0.4078, 0.5597], ["C", "2i", 0.1856, 0.0793, 0.7841], ["C", "2i", 0.2459, 0.6524, 0.1865], ["C", "2i", 0.2612, 0.5671, 0.1095], ["C", "2i", 0.2711, 0.0676, 0.6877], ["O", "2i", 0.3143, 0.2773, 0.3738], ["N", "2i", 0.0174, 0.2131, 0.4955], ["N", "2i", 0.0203, 0.9971, 0.8191], ["N", "2i", 0.1011, 0.717, 0.3494], ["N", "2i", 0.177, 0.9758, 0.6264], ["H", "2i", 0.1246, 0.8547, 0.4912], ["H", "2i", 0.1226, 0.6467, 0.7965], ["H", "2i", 0.1495, 0.3911, 0.0546], ["H", "2i", 0.2079, 0.1627, 0.2131], ["H", "2i", 0.2536, 0.1546, 0.8344], ["H", "2i", 0.3055, 0.5762, 0.63], ["H", "2i", 0.3144, 0.4175, 0.4924], ["H", "2i", 0.3432, 0.7363, 0.1818], ["H", "2i", 0.3736, 0.5843, 0.0435], ["H", "2i", 0.4214, 0.1331, 0.661], ["Br", "2i", 0.5657, 0.1709, 0.0259]], "relaxed_in": "r²SCAN+rVV10", "starting_structure": "a measured one from the Crystallography Open Database"}, "ground_state": {"method": "r²SCAN+rVV10", "program": "dft", "energy_above_hull_meV_per_atom": 231, "magnetic_order": "none"}, "notes_on_the_results": {"notes": ["The conduction band comes within 0.02 eV of its bottom at the zone-boundary point k = (0, 0.5, −0.5) too.", "Electrons, whose edge lies at the zone-boundary point k = (0, 0, 0.5): 2.25 mₑ along a, 31.3 at 2° from c and 210 normal to the ac plane, with a harmonic mean of 6.23. Their band comes within 0.02 eV of that edge at the zone-boundary point k = (0, 0.5, −0.5), where the gap counts as direct. Their density-of-states mass, with all bands and valleys, is 5.40 mₑ. At the edge's own wavevector, the next band lies 0.09 eV higher. Among the states within 0.1 eV of the edge, that vertical distance falls to about 0.05 eV.", "Holes, whose edge lies at the zone-boundary point k = (0, 0.5, −0.5): 1.13 mₑ along a, 59 at 6° from [011] and 230 at 3° from [01−1], with a harmonic mean of 3.31. Their density-of-states mass, with all bands and valleys, is 4.81 mₑ. At the edge's own wavevector, the next band lies 0.04 eV lower. Among the states within 0.1 eV of the edge, that vertical distance falls to about 0.02 eV.", "The remaining notes are on the crystal's structure and ground state.", "The crystal's relaxation moved far from the starting structure.", "Its volume ends 7% smaller than in the measured structure from which it began. The calculation leaves out thermal and zero-point expansion."], "on_the_method": {"known_error": "We have no test on bands as narrow as its electrons' and holes', whose masses depend strongly on the functional, and whose real carriers often hop as small polarons."}}, "run_times": {"this_property": ["r²SCAN+rVV10 single point with band energies, 6 runs (61 atoms, 16 k-points): from 14 s (bands at 1 k-point) to 2.1 min (bands at 320 k-points) on 16 vCPUs (Intel Xeon), summing to 6.1 min.", "BoltzTraP2, band interpolation and Boltzmann transport (61 atoms, 5 bands, 438 irreducible k-points): 5 s on 4 vCPUs (AMD EPYC).", "Together these used 98 vCPU-minutes."]}}